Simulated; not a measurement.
{"title": "Selective deposition: a molecule's loss from a full layer of OctPO₃H₂ [octylphosphonic acid] on bare Mo(110), by heat", "notation": "A star marks what is bound to the surface. Where an atom or a bond is called the face's, it may be the layer's.", "scope": "Only a few sorts of loss were searched, and “the by-product” is whatever leaves the layer. The molecule's going back as it came isn't among them. What a scission leaves on the metal wasn't followed further. No other isomer of what leaves was searched.", "series": [{"series": "Selective deposition: a molecule's loss from a layer of OctPO₃H₂ [octylphosphonic acid] on each surface, by heat", "what_changes": "the surface"}, {"series": "Selective deposition: a molecule's loss from a layer of each inhibitor on bare Mo(110), by heat", "what_changes": "the inhibitor"}], "method": {"slab": "The slab was cut from the bulk crystal, with 4 atomic layers. The lowest 2 are held at the bulk's places. Its pattern was then repeated in a wider cell. It carries a layer of PC₈H₁₈O₃ from OctPO₃H₂, held by O–Mo bonds (OctPO₃H₂ → PC₈H₁₈O₃* + ½ H₂), with 9 in the cell, or 5.9 per nm². Learned potentials proposed that packing, and it's full by our own criterion. For each sort of loss up to three molecules were tried, from the half that the potential finds better held (or the nearest pairs, for a disulfide), and the easiest is given. A weaker one may go sooner, and the last ones later. For this record DFT relaxed all but the 44 held atoms of the slab's 358 (Mo₈₈P₉C₇₂H₁₆₂O₂₇), in a periodic cell of 12.96 by 13.34 Å at 117° (1.54 nm²) that is 35 Å high.", "dft": "Plane-wave PAW DFT, with a cutoff of 540 eV (around which the plane waves fade out), a 2×2 mesh of k-points shifted from Γ by 0.5 and 0.5 of a step, Gaussian smearing of 0.2 eV and a dipole correction. Structures were converged on r²SCAN+rVV10's own forces, to 0.03 eV/Å unless a doubt says otherwise, by our optimiser, in which a learned potential only chooses the next point. Each energy is then a single point with a search for lower electronic states, magnetic ones included. The values in optB88-vdW, rev-vdW-DF2 and RPBE are such single points on r²SCAN+rVV10's structures, and not those methods' own minima or saddles. RPBE has no dispersion term, so can put a state that dispersion binds, as it does a large adsorbed molecule, far too high.", "search_for_reactions": "The sorts of reaction were chosen by rule, from the molecule's groups and the face's sites. Each was searched with the potential PET-MAD (PET-MAD-S 1.6, learned from r²SCAN without spin), with D3(BJ) added, from many conformers at a few sites of each kind, by climbing from half-made bonds and by driving them. DFT followed the likeliest paths of the likeliest sorts, going by their tops and by how firmly their products are held. A product is its own path's, and a lower one may lie at another site. A saddle has a negative curvature in DFT, and was followed down on both sides. No barrier was searched for between the layer and a path's own start. A lower path, or another reaction altogether, may exist.", "warnings": "The optimiser's points go through the program's interface for dynamics, which can warn of a trajectory's energy whenever the search jumps to an unrelated structure. A real change of electronic state at a given structure shows against its single point, and is then listed as a doubt.", "states": "All of these are r²SCAN+rVV10's, unless a key names another method. An atom's number is its place in the cell, and a bonded neighbour is any atom within about 1.3 times the sum of the covalent radii, which at a saddle can be a mere contact. Energies count from the surface before the step, with any arriving gas far away. An imaginary wavenumber is from DFT's curvature along a direction that the optimiser's model gave, so its size is a lower limit. The dipole is the whole cell's, and is positive where its positive end is on top. Lists of vibrations hold the other atoms still, and so can give a smaller imaginary one. Positions are those of the molecule and the atoms that hold it, with the vacuum along +z."}, "known_errors": ["This method's transition states missed our check against measurements: r²SCAN+rVV10 put 18 of 19, mostly of small molecules on silicon and metals, lower against the gas than experiments do, and was off by 0.38 eV on average (76% of their mean size, or 3.7 decades in a rate at 250 °C), and rev-vdW-DF2 by 0.30 eV (59%). A second check judged r²SCAN+rVV10's mean errors by pass marks that we fixed beforehand. Its measurements are mostly of small molecules, and its desorptions mostly of weakly bound ones, near 200 K. The 55 free-energy barriers to desorption from metals were 22% off, mostly too high, which passes, but is no better than guessing one value for all (rev-vdW-DF2 was 30% off, mostly too low, and misses). Without Au and Ag r²SCAN+rVV10's error is 32%, which would miss. The 31 on bare oxides and graphite were 18% off, which passes (rev-vdW-DF2 was 29% off, and misses). The 20 prefactors of desorption were 1.5 decades off, mostly too high, which only just passes, but is no better than guessing one value for all. The 16 free-energy barriers to a first reaction on metals were 26% off, mostly too low, which misses (rev-vdW-DF2 was 26% off, mostly too low, and misses). The 14 free-energy barriers to a layer's decomposition on metals were 51% off, mostly too high, which misses, and is no better than guessing one value for all (rev-vdW-DF2 was 50% off, and misses). The worst was four times too high, in a perfect layer that left its fragments no free site, and 3 more layers gave no value. The 10 chances that a precursor reacts at a collision were 4.2 decades off, too high in 8, which misses, and is no better than guessing one value for all (rev-vdW-DF2 was 4.0 decades off, too high in 8, and misses). About half of those references are our estimates from the dose that saturates a face, whereas the calculation is for its best site. The 12 chances that H₂ or CH₄ reacts at a collision with a metal were 1.6 decades off, too high in 12, which passes (rev-vdW-DF2 was 1.0 decades off, too high in 10, and passes). The 43 full layers' densities were 27% off, which misses. On metals the outcome was right for 42 of 43 molecules that react on heating, and 18 of 27 that leave whole, which misses. Another 5 of its slowest cases hadn't ended. No rate was checked for a precursor of Mo, Ru or Hf, on a native oxide, or for any precursor on a layer.", "Outside the rates, energies are electronic ones, extrapolated to no smearing, with no zero-point, thermal or entropy terms and no spin–orbit coupling. They hold for this slab and coverage, and the slab's size wasn't varied for this case.", "The layer is one small, perfect patch, and its neighbours' rearranging adds noise to every energy. A molecule beside a gap, a step or an earlier loss may go much sooner. One that has made further bonds to the face or to its neighbours, which this layer leaves out, may go much later.", "These are calculated steps on ideal slabs, and no forecast of whether or where a film grows, even where the methods agree. A rule that we built on such steps called 22 of 50 published cases of selective deposition rightly (44%), where always saying “no selectivity” gets 25."], "doubts": ["An acid's layer on a metal may also decompose by C–H scission, which wasn't searched, and so may go far sooner than this.", "Some of these results are doubtful; see the notes after them."], "reactions": [{"sort": "P–O scission", "equation": "C₈H₁₈O₃P* → C₈H₁₈O₂P* + O*", "reacting_bonds": {"where_the_path's_search_began": "with the P brought to a Mo atom bonded to ten Mo and one O, for the third molecule that was tried", "bonds_to_break": ["P187–O188"], "pairs_that_the_search_drew_together": ["P187–Mo82"]}, "outcome": "One saddle was found on the path.", "values": [{"quantity": "energy of the highest saddle, from the surface before it", "eV": {"r²SCAN+rVV10": 1.58, "optB88-vdW": 1.59, "rev-vdW-DF2": 1.49, "RPBE": 1.74}, "agreement": "The slab's 3 methods with dispersion agree on the sign, and span 0.10 eV, or 6% of r²SCAN+rVV10's value. RPBE, without dispersion, has the same sign as r²SCAN+rVV10."}, {"quantity": "reaction energy with all the products on the surface, from the surface before it", "eV": {"r²SCAN+rVV10": 0.45, "optB88-vdW": 0.42, "rev-vdW-DF2": 0.35, "RPBE": 0.71}, "agreement": "The slab's 3 methods with dispersion agree on the sign, and span 0.10 eV, or 22% of r²SCAN+rVV10's value. RPBE, without dispersion, has the same sign as r²SCAN+rVV10."}], "states": [{"state": "the path's start", "is": "a minimum", "energy_eV": 0.0, "lengths_Å": {"P187–O188": 1.53, "P187–Mo82": 3.21}}, {"state": "the saddle", "is": "a saddle", "energy_eV": 1.58, "lengths_Å": {"P187–O188": 1.66, "P187–Mo82": 2.77}, "imaginary_wavenumber_per_cm": 332, "bonded_neighbours_Å": {"Mo82": "O188 2.23, 10 Mo at 2.61 to 3.15", "P187": "O190 1.57, O189 1.61, O188 1.66, C186 1.85", "O188": "P187 1.66, Mo81 2.11, Mo82 2.23, Mo86 2.27"}, "bader_charges_e": {"Mo82": 0.17, "P187": 2.99, "O188": -1.4}, "work_function_eV": 2.57, "dipole_e_Å": 1.92, "other_bonds_since_the_reactants": "Mo80–O310, Mo81–O188 and Mo86–O188 formed"}, {"state": "the path's end", "is": "a minimum", "energy_eV": 0.45, "lengths_Å": {"P187–O188": 2.51, "P187–Mo82": 2.62}, "bonded_neighbours_Å": {"Mo82": "O188 2.12, P187 2.62, 10 Mo at 2.73 to 3.20", "P187": "O190 1.58, O189 1.60, C186 1.86, Mo82 2.62", "O188": "Mo86 1.98, Mo81 2.00, Mo82 2.12"}, "bader_charges_e": {"Mo82": 0.4, "P187": 2.13, "O188": -1.12}, "work_function_eV": 2.69, "dipole_e_Å": 1.82, "other_bonds_since_the_reactants": "Mo80–O310, Mo81–O188, Mo84–O250 and Mo86–O188 formed, and Mo86–O190 and Mo87–O158 parted"}], "vibrations_at_its_top": {"method": "r²SCAN+rVV10, harmonic, with imaginary wavenumbers written as negative", "moving_atoms": "HMoO2P", "zero_point_energy_less_the_reactants_eV": -0.06, "wavenumbers_per_cm": [3346, 1096, 875, 718, 679, 593, 430, 400, 367, 298, 208, 194, 161, 150, -306]}, "positions_Å": {"the saddle": "Mo81 -3.40 12.46 12.63; Mo82 -3.90 9.68 12.60; Mo86 -6.14 11.76 12.66; C186 -4.96 10.99 16.73; P187 -5.03 10.14 15.09; O188 -4.41 11.29 14.06; O189 -4.80 8.72 15.81; O190 -6.51 10.29 14.58", "the path's end": "Mo81 -3.40 12.49 12.58; Mo82 -3.85 9.72 12.76; Mo86 -6.12 11.82 12.57; C186 -4.93 10.33 16.69; P187 -4.94 9.33 15.12; O188 -4.60 11.42 13.77; O189 -4.97 7.93 15.89; O190 -6.43 9.56 14.63"}}], "other_sorts_that_were_searched": [{"sort": "P–C scission", "equation": "C₈H₁₈O₃P* → C₈H₁₇* + HO₃P*", "outcome": "The potential ranked it behind those above, so DFT didn't follow it."}], "rates": {"about": "Rates are by transition-state theory, from each named method's energies on r²SCAN+rVV10's structures, with a value for each temperature. The spread is the range of the methods' logarithms. rev-vdW-DF2 and optB88-vdW are close kin, so their agreement shows little. Gases are ideal, with their translation, rigid rotation, symmetry number and spin. Calculated vibrations are r²SCAN+rVV10's harmonic ones, of the whole molecule and of the surface's light atoms that it engages. A small imaginary one counts as real, and any under 50 cm⁻¹ is raised to that. Estimated vibrations come from a rule of ours, which turns a gas's rigid motions into soft vibrations and is fitted to calculated ones, so their prefactors are only typical ones. On 919 calculated states, most of them outside that fit, it misses the free energy's thermal part by 12% on average (about 13-fold in a rate at 280 °C), and by far more with bulky ligands, so it's shifted to match a like calculated state where there is one. “At once” marks a constant over kT/h, about 10¹³ s⁻¹, where this theory fails and no spread is given. A reaction's rate is how fast an unreacted site is converted for good, if that were its only reaction. A product can fall back until its by-product leaves, or until a further step uses it up, which is assumed to take a second. Only the time that a site spends unreacted is counted, so a rate can exceed that step's. Tunnelling, other conformers and a weakly bound molecule's free gliding are left out, so the spread isn't the whole error. These are single steps on an ideal face, and not rates of growth.", "celsius": [150, 250, 350, 450], "reactions": [{"equation": "C₈H₁₈O₃P* → C₈H₁₈O₂P* + O*", "note": "By r²SCAN+rVV10 at 250 °C its product mostly falls back, so its rate rests on the assumed further step, and would be higher if that is quicker, as when its parts move apart on the metal or one of them desorbs.", "vibrations": "calculated and estimated", "over_its_transition_state": {"log10_prefactor_per_second_at_250_C": 13.5, "arrhenius_activation_energy_eV_at_250_C": {"r²SCAN+rVV10": 1.56, "rev-vdW-DF2": 1.47, "optB88-vdW": 1.58}, "log10_rate_constant_per_second": {"r²SCAN+rVV10": [-5.1, -1.5, 0.9, 2.7], "rev-vdW-DF2": [-4.0, -0.7, 1.6, 3.3], "optB88-vdW": [-5.2, -1.7, 0.8, 2.6], "spread": [1.2, 1.0, 0.8, 0.7]}}, "log10_reverse_rate_constant_per_second": {"r²SCAN+rVV10": [-0.5, 2.2, 4.0, 5.3], "rev-vdW-DF2": [-0.7, 2.0, 3.9, 5.2], "optB88-vdW": [-1.0, 1.8, 3.6, 5.0], "spread": [0.5, 0.4, 0.4, 0.3]}, "log10_rate_of_first_reaching_its_product_per_site_per_second": {"r²SCAN+rVV10": [-5.1, -1.5, 0.9, 2.7], "rev-vdW-DF2": [-4.0, -0.7, 1.6, 3.3], "optB88-vdW": [-5.2, -1.7, 0.8, 2.6], "spread": [1.2, 1.0, 0.8, 0.7]}, "log10_rate_per_site_per_second": {"r²SCAN+rVV10": [-5.2, -3.7, -3.1, -2.7], "rev-vdW-DF2": [-4.1, -2.7, -2.3, -1.9], "optB88-vdW": [-5.3, -3.4, -2.9, -2.5], "spread": [1.2, 1.0, 0.8, 0.8]}}]}, "notes_on_the_results": {"doubts": ["In C₈H₁₈O₃P* → C₈H₁₈O₂P* + O* nothing was followed to the gas. Its products lie where the path ended, which may be far above their lowest places. So the molecule may decompose nearly as fast as it crosses that top."]}, "run_times": ["r²SCAN+rVV10 relaxation, with the learned potential PET-MAD choosing the steps, 2 runs (358 atoms): 617 to 853 s each on 32 vCPUs (Intel Xeon).", "r²SCAN+rVV10 single point, with a search for lower electronic states, 5 runs (358 atoms): 1,094 to 1,761 s each on 32 vCPUs (AMD EPYC, Intel Xeon).", "search for the step's paths with the learned potential PET-MAD and D3(BJ), 2 runs (358 atoms): 11,597 to 23,149 s each on 32 vCPUs (Intel Xeon).", "r²SCAN+rVV10 search for saddles and their ends in the DFT code, with the learned potential PET-MAD choosing the steps (358 atoms): 6,711 s on 32 vCPUs (Intel Xeon).", "rev-vdW-DF2 single point, with a search for lower electronic states (358 atoms): 649 s on 32 vCPUs (AMD EPYC).", "optB88-vdW single point, with a search for lower electronic states (358 atoms): 792 s on 32 vCPUs (Intel Xeon).", "RPBE single point, with a search for lower electronic states (358 atoms): 654 s on 32 vCPUs (Intel Xeon).", "rev-vdW-DF2 single points on 2 structures in the DFT code, with a search for lower electronic states (358 atoms): 1,765 s on 32 vCPUs (Intel Xeon).", "optB88-vdW single points on 2 structures in the DFT code, with a search for lower electronic states (358 atoms): 3,682 s on 32 vCPUs (Intel Xeon).", "RPBE single points on 2 structures in the DFT code, with a search for lower electronic states (358 atoms): 1,834 s on 32 vCPUs (Intel Xeon).", "r²SCAN+rVV10 force constants by finite differences in the DFT code, 2 runs (358 atoms): 2,008 to 3,828 s each on 32 vCPUs (AMD EPYC, Intel Xeon)."]}